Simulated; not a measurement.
{"formula": "Ir4InB4", "space_group": "P4_2/n", "property": "relaxed structure and formation energy", "method": {"name": "r²SCAN", "program": "our DFT code", "known_error": "On alloys and other crystals with few anions or none in our tests, it missed measured formation enthalpies by 0.05 eV per atom and volumes by 1.5% on average. Its competing phases and elements may have used any of our builds. Put on one zero, their energies agreed within 0.13 meV per atom in nine of ten, but about one magnetic run in fifty ended in another state."}, "notes": ["A learned potential took the relaxation's first steps, and DFT finished it. No distortion of lower symmetry was looked for, except any that an order of spins or orbitals brings, so the crystal may be unstable against one.", "The values with spin–orbit coupling rest on a further run, with no atom moved. All the others leave it out. In our tests on six compounds, our DFT code and VASP differed by 0.01 eV per atom on average in the coupling's effect on the formation energy.", "The hull is built from a list of measured and predicted phases of these elements, in the same method. Most of those were relaxed by a learned potential and then loosely by DFT, which in a few left the potential's cell as it was.", "In our tests the cohesive energies of 22 transition metals missed by 0.4 eV per atom on average, and a compound carries its elements' errors in proportion.", "The states at the Fermi level are averaged over about 0.1 eV.", "Our list of phases has no other structure of this formula, so none was compared."], "values": {"formation_energy_eV_per_atom": -0.202, "energy_above_hull_meV_per_atom": 55, "cohesive_energy_eV_per_atom": 6.39, "band_gap_eV": 0.0, "states_at_fermi_level_per_eV_per_atom": 0.19, "unenhanced_sommerfeld_coefficient_mJ_per_K2_per_mol_of_atoms": 0.45, "density_g_per_cm3": 13.21, "volume_Å3_per_atom": 12.94, "magnetic_order": "none", "formation_energy_with_spin_orbit_eV_per_atom": -0.182, "band_gap_with_spin_orbit_eV": 0.0, "states_at_fermi_level_with_spin_orbit_per_eV_per_atom": 0.19, "dimensions_of_bonding": 3, "is_polar": false, "nearest_neighbours_Å": {"B–B": 1.82, "Ir–B": 2.11, "In–B": 2.62}, "neighbours": {"Ir": "4 B at 2.11 to 2.16 Å, 1 In at 2.73 Å and 6 Ir (1 at 2.77, 4 at 2.90 and 1 at 2.94 Å) [1 more B at 2.80 Å]", "In": "4 B at 2.62 Å and 4 Ir at 2.73 Å", "B": "1 B at 1.82 Å, 4 Ir at 2.11 to 2.16 Å and 1 In at 2.62 Å"}, "lowest_mixture_of_other_formulas": [{"formula": "Ir4B5", "space_group": "P2_1/m", "share_of_atoms": 0.667, "formation_energy_eV_per_atom": -0.238, "structure_is_from": "our own calculations"}, {"formula": "Ir3In3B", "space_group": "P-62m", "share_of_atoms": 0.259, "formation_energy_eV_per_atom": -0.304, "structure_is_from": "our own calculations"}, {"formula": "IrB", "space_group": "Cmcm", "share_of_atoms": 0.074, "formation_energy_eV_per_atom": -0.26, "structure_is_by_analogy": true}], "energy_above_that_mixture_meV_per_atom": 55}, "structure": {"origin_choice": 2, "cell": {"a": 7.578, "c": 4.057}, "sites": [["Ir", "8g", 0.0887, 0.6424, 0.6349], ["In", "2a", 0.25, 0.25, 0.25], ["B", "8g", 0.047, 0.917, 0.6373]], "relaxed_in": "r²SCAN", "before_relaxation": {"source": "a calculated one from the Alexandria database", "space_group": "P4_2/n", "origin_choice": 2, "cell": {"a": 7.621, "c": 4.092}, "sites": [["Ir", "8g", 0.0899, 0.6417, 0.6347], ["In", "2a", 0.25, 0.25, 0.25], ["B", "8g", 0.0485, 0.9181, 0.6364]]}}, "notes_on_the_results": {"notes": ["The formation energy is relative to fcc Ir, tetragonal In and α-rhombohedral B.", "No lower state came from starting with parallel spins.", "Its electrons could fill whole bands, but these overlap the next by at least 1.69 eV."]}, "run_times": {"relaxation_and_ground_state": ["The learned potential PET-MAD, first guess at the structure, which DFT may not use (18 atoms): 18 s on 4 vCPUs (AMD EPYC).", "Our DFT code, r²SCAN single point, 2 runs (18 atoms): 14 s (160 k-points, light settings) and 18 s (54 k-points, spin-polarised) on 4 vCPUs (Intel Xeon).", "Our DFT code, r²SCAN single point, 3 runs (18 atoms): from 8 s to 16 s (both of those: 160 k-points, spin-polarised, light settings) on 16 vCPUs (Intel Xeon), summing to 38 s.", "Our DFT code, r²SCAN relaxation (18 atoms, 160 k-points, 7 steps): 16 s on 16 vCPUs (Intel Xeon).", "Our DFT code, r²SCAN single point with band energies (18 atoms, 180 k-points, bands at 152 k-points): 18 s on 16 vCPUs (Intel Xeon).", "Our DFT code, r²SCAN single point with density of states (18 atoms, 108 k-points, 864-point k-mesh for the density of states): 15 s on 16 vCPUs (Intel Xeon).", "Our DFT code, r²SCAN+SOC single point with density of states (18 atoms, 108 k-points, 864-point k-mesh for the density of states): 52 s on 16 vCPUs (Intel Xeon).", "Together these used 40 vCPU-minutes."]}}